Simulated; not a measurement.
{"material": "amorphous SiO₂/largely crystalline HfO₂ with an oxide layer of 75% Ga and 25% Be", "family": "dipole layers between amorphous silica and largely crystalline hafnia", "design": {"dopant": "Be", "codopant": "Ga", "share": 75}, "added_cations_1e14_per_cm2": {"Be": 1.81, "Ga": 5.44}, "method": "Learned potentials made this structure. NEP89 quenched the two films, and PET-MAD relaxed them, and then, with every mass set to 25 u, melted the middle of the stack at 5000 K, held it at 3200 K for 4.5 ps, cooled it to 1400 K in 9 ps and then to 100 K, and relaxed it. r²SCAN at 500 eV (PAW, Γ point, dipole correction) then relaxed it for up to 12 steps, towards 0.12 eV/Å. Atoms tagged 0 stayed where the potentials put them, and those tagged 2 moved as one body. The undoped stacks' and crystalline oxides' values were calculated beforehand in the DFT code, with the same PAW files. A threshold shift is the vacuum step of a blank, which is the same stack with a layer of HfO₂, less this stack's.", "check_against_measurements": "This method missed its check: for six elements, differences between mean shifts were 0.32 V off, where 0.25 was allowed and predicting no change gives 0.44. That supports a large change's direction, and not its size. The other quantities are unchecked. No measured shift was compared for Be. No measured shift was compared for Ga.", "limits": "There is no silicon channel, gate metal or fixed charge, and the layer was put at the interface by hand. The potentials have no explicit long-range electrostatics. PET-MAD's energies favour large dipoles more than r²SCAN's do, so it probably exaggerates differences between layers. The slab's free faces can set its gap. The melt's height is fixed by an assumed volume for each oxide, which the added thickness mostly repeats.", "note": "This is one small glass. Its step scatters from glass to glass by 0.6 to 1.2 V, depending on the layer, so only the mean of many is a prediction. A state's shares are as the DFT code divides it among the atoms, and another division would give other shares.", "zero_of_the_shifts": "The blank only adds HfO₂ to HfO₂, which should shift nothing, yet its vacuum step lies 0.26 ± 0.05 V from that of the stack with no layer, for an unknown cause. So the zero of these shifts is unsure by about that much, and those from the blank were mostly more negative than the measured ones.", "threshold_shift_of_all_cells_V": {"mean": 0.163, "standard_error": 0.08, "cells": 128, "mean_from_the_stack_with_no_layer": 0.428}, "r2SCAN": {"vacuum_step_hafnia_less_silica_eV": -1.766, "slab_gap_eV": 4.04, "highest_filled_state_shares": {"Si": 0.03, "O": 0.95, "Hf": 0.0, "Ga": 0.02, "Be": 0.0}, "lowest_empty_state_shares": {"Si": 0.0, "O": 0.44, "Hf": 0.5, "Ga": 0.06, "Be": 0.0}, "threshold_shift_V": -0.151, "largest_force_left_eV_per_angstrom": 0.094, "dopants": {"Be": {"effective_coordination_number": 3.0, "oxygen_bond_angstrom": 1.583, "share_of_its_oxygens_on_Si": 0.0, "share_of_its_oxygens_on_Hf": 1.0}, "Ga": {"effective_coordination_number": 3.8, "oxygen_bond_angstrom": 1.84, "share_of_its_oxygens_on_Si": 0.3, "share_of_its_oxygens_on_Hf": 0.74}}, "Si_O_Si_bridges": 43, "oxygens_on_one_Si": 10, "O_O_bonds": 0}, "structure_from_the_learned_potentials": {"cell_angstrom": [10.5, 10.5, 28.0], "elements": "Si Si O O Si O Si O O O O O Si O O O Si O O O O Si O O Si O O O O O Si O O O O O O Si O O Si O O O Si O O O O O O Si O Si O O O Si O Si Si O Si Si Si Si Si O Si O Si O O O O Hf O Hf O O Hf O O Hf Hf Hf O Hf Hf O Hf O O O O O O O O Hf Hf O O O Hf Hf O Hf O O O O O Hf O O Hf Hf O O O Hf O O O O O Hf O O O Hf Hf O O O O Hf Hf Hf O O O O Ga O O Ga O O O Ga Be O O Ga O O O Ga Ga O Be", "tags": "1110110010101001010011110011100110001110111001110010000001111010000001102221222211111211211112222121222122122211211222111121112111222122112121211111111111111111111", "positions_angstrom": [[0.517, 8.235, 10.363], [0.687, 5.373, 11.212], [9.498, 7.826, 10.008], [8.092, 8.083, 7.863], [0.224, 2.878, 9.22], [7.729, 8.329, 13.345], [3.524, 4.917, 7.888], [3.116, 3.634, 6.944], [2.268, 0.439, 10.463], [4.098, 6.416, 5.396], [4.416, 3.608, 11.697], [0.769, 2.7, 5.967], [3.972, 7.794, 11.926], [2.774, 8.664, 6.366], [2.64, 6.227, 7.529], [7.757, 1.395, 9.747], [5.498, 5.743, 6.029], [0.306, 4.342, 9.958], [1.29, 6.825, 5.441], [4.812, 10.078, 5.96], [1.478, 8.815, 9.182], [4.394, 4.925, 10.662], [1.268, 6.846, 10.75], [4.024, 1.125, 12.155], [6.309, 0.128, 6.155], [5.06, 5.32, 7.535], [2.212, 9.999, 14.55], [4.131, 6.22, 11.578], [3.349, 4.644, 9.469], [6.863, 2.955, 7.598], [2.055, 2.389, 6.923], [5.262, 1.993, 9.66], [3.722, 8.688, 10.611], [10.346, 6.828, 7.782], [1.585, 2.335, 8.482], [8.13, 5.674, 8.876], [8.846, 0.88, 12.35], [7.646, 0.812, 11.28], [6.472, 1.728, 11.963], [6.619, 6.899, 5.972], [0.843, 0.607, 11.223], [10.481, 1.691, 10.323], [7.167, 6.979, 11.04], [3.594, 10.123, 8.396], [2.75, 7.057, 6.135], [7.872, 4.318, 11.212], [5.808, 5.06, 9.955], [7.183, 9.722, 11.143], [6.418, 1.572, 5.395], [9.166, 7.465, 5.541], [0.304, 9.54, 11.33], [3.431, 10.082, 6.789], [10.021, 4.987, 6.03], [7.791, 7.989, 6.255], [2.642, 0.963, 6.425], [6.151, 4.342, 5.421], [6.517, 0.387, 7.74], [1.938, 8.444, 14.319], [2.457, 7.614, 15.602], [2.788, 9.641, 9.675], [5.031, 2.059, 11.307], [9.66, 3.036, 7.95], [7.313, 5.489, 10.303], [9.029, 7.041, 8.702], [10.364, 6.546, 6.171], [6.956, 3.012, 5.965], [6.589, 1.735, 8.625], [8.534, 3.008, 5.568], [9.867, 3.431, 6.376], [1.89, 4.608, 11.937], [6.952, 8.319, 11.899], [7.341, 9.453, 5.702], [6.195, 7.178, 22.598], [8.587, 8.927, 20.591], [3.387, 0.178, 22.546], [3.734, 3.466, 16.082], [5.866, 1.928, 20.788], [10.004, 0.174, 21.077], [6.194, 0.178, 22.599], [3.338, 8.929, 20.589], [7.077, 5.477, 15.736], [5.924, 1.505, 16.985], [0.378, 8.179, 13.989], [4.538, 10.393, 17.119], [6.364, 8.752, 15.018], [7.339, 8.927, 22.176], [10.359, 8.773, 16.914], [6.743, 1.882, 18.773], [4.753, 7.178, 21.072], [3.422, 5.289, 17.224], [9.012, 0.582, 16.848], [1.07, 1.143, 12.73], [4.906, 2.325, 14.59], [5.866, 5.427, 20.786], [3.337, 1.929, 20.59], [0.945, 0.175, 22.602], [3.337, 5.431, 20.59], [5.55, 6.913, 15.42], [8.635, 3.679, 22.551], [9.672, 6.815, 17.209], [2.09, 5.425, 22.177], [6.194, 3.679, 22.6], [0.615, 8.926, 20.789], [7.887, 10.498, 18.454], [7.34, 5.427, 22.177], [2.09, 1.926, 22.177], [2.934, 9.399, 17.75], [7.339, 1.927, 22.177], [0.945, 3.676, 22.605], [3.386, 3.678, 22.545], [8.226, 9.734, 15.442], [5.279, 0.214, 19.014], [8.587, 1.929, 20.592], [1.174, 9.009, 18.387], [8.346, 7.441, 18.524], [3.387, 7.178, 22.548], [10.003, 7.176, 21.077], [4.754, 3.679, 21.073], [4.94, 10.1, 14.985], [10.309, 3.959, 18.886], [5.851, 3.789, 19.035], [1.511, 5.002, 18.323], [0.615, 5.426, 20.79], [8.436, 5.025, 17.175], [2.138, 3.192, 17.556], [0.655, 7.07, 18.842], [0.614, 1.926, 20.792], [3.411, 0.972, 14.034], [3.21, 1.3, 16.399], [0.426, 0.438, 18.346], [0.947, 7.176, 22.602], [2.092, 8.924, 22.176], [10.003, 3.675, 21.078], [3.652, 4.971, 14.613], [8.636, 7.178, 22.551], [8.636, 0.176, 22.549], [8.436, 2.404, 17.779], [6.918, 8.653, 18.841], [4.754, 0.179, 21.074], [9.918, 1.668, 13.864], [5.865, 8.929, 20.786], [9.959, 3.468, 13.498], [8.587, 5.43, 20.592], [5.647, 6.952, 19.012], [2.904, 4.074, 13.226], [8.194, 1.781, 15.201], [7.501, 4.753, 14.058], [3.75, 6.417, 15.796], [5.421, 8.291, 12.574], [5.787, 4.025, 16.232], [9.949, 5.82, 12.128], [6.514, 2.401, 15.41], [5.923, 5.392, 19.186], [2.465, 2.754, 14.422], [6.066, 8.972, 17.024], [8.768, 4.605, 12.759], [0.614, 5.512, 16.745], [8.41, 7.126, 15.584], [0.165, 1.302, 15.848], [9.231, 8.426, 14.515], [1.473, 1.527, 17.158], [2.844, 7.956, 13.039], [9.094, 3.82, 17.923]]}, "structure_after_r2SCAN": {"cell_angstrom": [10.5, 10.5, 28.0], "elements": "Si Si O O Si O Si O O O O O Si O O O Si O O O O Si O O Si O O O O O Si O O O O O O Si O O Si O O O Si O O O O O O Si O Si O O O Si O Si Si O Si Si Si Si Si O Si O Si O O O O Hf O Hf O O Hf O O Hf Hf Hf O Hf Hf O Hf O O O O O O O O Hf Hf O O O Hf Hf O Hf O O O O O Hf O O Hf Hf O O O Hf O O O O O Hf O O O Hf Hf O O O O Hf Hf Hf O O O O Ga O O Ga O O O Ga Be O O Ga O O O Ga Ga O Be", "tags": "1110110010101001010011110011100110001110111001110010000001111010000001102221222211111211211112222121222122122211211222111121112111222122112121211111111111111111111", "positions_angstrom": [[0.529, 8.191, 10.364], [0.7, 5.334, 11.234], [9.504, 7.794, 10.024], [8.092, 8.083, 7.863], [0.224, 2.865, 9.216], [7.818, 8.187, 13.173], [3.524, 4.917, 7.888], [3.116, 3.634, 6.944], [2.279, 0.379, 10.423], [4.098, 6.416, 5.396], [4.398, 3.501, 11.674], [0.769, 2.7, 5.967], [4.046, 7.714, 11.855], [2.774, 8.664, 6.366], [2.64, 6.227, 7.529], [7.784, 1.407, 9.718], [5.498, 5.743, 6.029], [0.314, 4.312, 9.978], [1.29, 6.825, 5.441], [4.812, 10.078, 5.96], [1.489, 8.75, 9.172], [4.424, 4.823, 10.638], [1.268, 6.81, 10.778], [4.071, 0.977, 12.09], [6.309, 0.128, 6.155], [5.06, 5.32, 7.535], [2.216, 9.84, 14.504], [4.235, 6.148, 11.524], [3.351, 4.615, 9.461], [6.863, 2.955, 7.598], [2.055, 2.389, 6.923], [5.268, 1.946, 9.648], [3.76, 8.616, 10.554], [10.346, 6.828, 7.782], [1.585, 2.335, 8.482], [8.13, 5.674, 8.876], [8.908, 0.854, 12.282], [7.692, 0.788, 11.233], [6.503, 1.665, 11.941], [6.619, 6.899, 5.972], [0.865, 0.562, 11.181], [10.504, 1.661, 10.308], [7.114, 6.918, 10.92], [3.594, 10.123, 8.396], [2.75, 7.057, 6.135], [7.932, 4.259, 11.171], [5.844, 4.869, 9.932], [7.236, 9.694, 11.061], [6.418, 1.572, 5.395], [9.166, 7.465, 5.541], [0.318, 9.502, 11.32], [3.431, 10.082, 6.789], [10.021, 4.987, 6.03], [7.791, 7.989, 6.255], [2.642, 0.963, 6.425], [6.151, 4.342, 5.421], [6.517, 0.387, 7.74], [2.015, 8.28, 14.261], [2.57, 7.448, 15.533], [2.801, 9.578, 9.652], [5.052, 1.965, 11.29], [9.66, 3.036, 7.95], [7.32, 5.405, 10.265], [9.029, 7.041, 8.702], [10.364, 6.546, 6.171], [6.956, 3.012, 5.965], [6.589, 1.735, 8.625], [8.534, 3.008, 5.568], [9.867, 3.431, 6.376], [1.927, 4.602, 11.95], [7.003, 8.268, 11.765], [7.341, 9.453, 5.702], [6.581, 6.906, 22.42], [8.974, 8.655, 20.413], [3.774, -0.095, 22.368], [3.856, 3.275, 15.993], [6.252, 1.656, 20.61], [10.391, -0.098, 20.899], [6.581, -0.094, 22.421], [3.724, 8.657, 20.411], [7.188, 5.25, 15.626], [6.067, 1.28, 16.8], [0.487, 7.936, 13.892], [4.664, 10.192, 16.962], [6.402, 8.57, 14.809], [7.725, 8.655, 21.998], [10.454, 8.599, 16.762], [6.94, 1.636, 18.552], [5.139, 6.906, 20.894], [3.554, 5.118, 17.12], [9.151, 0.267, 16.667], [1.159, 1.068, 12.688], [4.962, 2.142, 14.481], [6.252, 5.155, 20.608], [3.723, 1.657, 20.412], [1.332, -0.098, 22.424], [3.723, 5.159, 20.412], [5.675, 6.705, 15.242], [9.022, 3.407, 22.373], [9.806, 6.575, 16.988], [2.477, 5.153, 21.999], [6.581, 3.407, 22.422], [1.002, 8.654, 20.611], [8.053, 10.239, 18.272], [7.726, 5.155, 21.999], [2.477, 1.653, 21.999], [3.091, 9.181, 17.624], [7.726, 1.655, 21.999], [1.331, 3.404, 22.427], [3.772, 3.406, 22.367], [8.312, 9.462, 15.287], [5.513, -0.073, 18.832], [8.973, 1.657, 20.414], [1.321, 8.77, 18.205], [8.44, 7.217, 18.24], [3.773, 6.906, 22.37], [10.389, 6.903, 20.899], [5.14, 3.407, 20.895], [4.97, 9.905, 14.839], [10.516, 3.696, 18.711], [6.05, 3.537, 18.852], [1.683, 4.812, 18.187], [1.001, 5.154, 20.612], [8.593, 4.776, 17.022], [2.323, 2.985, 17.498], [0.74, 6.84, 18.695], [1.001, 1.654, 20.614], [3.418, 0.81, 13.958], [3.314, 1.107, 16.301], [0.619, 0.179, 18.306], [1.333, 6.903, 22.424], [2.478, 8.652, 21.998], [10.389, 3.403, 20.9], [3.758, 4.787, 14.529], [9.022, 6.906, 22.373], [9.023, -0.096, 22.371], [8.623, 2.152, 17.613], [7.041, 8.426, 18.599], [5.141, -0.093, 20.896], [10.012, 1.578, 13.822], [6.252, 8.656, 20.608], [10.069, 3.386, 13.495], [8.973, 5.158, 20.414], [5.827, 6.671, 18.819], [2.928, 3.913, 13.173], [8.283, 1.521, 15.066], [7.501, 4.366, 13.991], [3.868, 6.235, 15.674], [5.491, 8.254, 12.492], [5.899, 3.814, 16.137], [9.953, 5.754, 12.157], [6.618, 2.227, 15.218], [6.14, 5.128, 19.007], [2.51, 2.603, 14.38], [6.157, 8.744, 16.815], [8.826, 4.455, 12.725], [0.781, 5.29, 16.596], [8.593, 6.805, 15.326], [0.287, 1.131, 15.8], [9.311, 8.192, 14.309], [1.594, 1.346, 17.117], [2.952, 7.852, 12.992], [9.284, 3.565, 17.76]]}, "run_times": ["melt and quench of 2 cells with the learned potential PET-MAD, 64 runs (163 atoms): 2,956 to 6,486 s each on 4 vCPUs (AMD EPYC).", "r²SCAN relaxation, 128 runs (163 atoms): 114 to 1,093 s each on 16 vCPUs (AMD EPYC, Intel Xeon).", "HSE06 single point, 4 runs (163 atoms): 380 to 1,127 s each on 16 vCPUs (AMD EPYC, Intel Xeon)."]}